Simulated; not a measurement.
{"formula": "Sc2FeSnSi", "space_group": "C2/m", "property": "orbital make-up of the electronic states", "method": {"name": "r²SCAN, with Löwdin's projections of the states", "program": "our DFT code", "known_error": "In our tests on 61 crystals, our DFT code and VASP agreed within 0.05 eV on a centre and 1 point on a share nine times in ten, but another choice of orbitals often changes a share by 10 to 60% of itself, and typically moves a centre by 0.1 eV, or by 0.3 for an early metal's d and 0.7 for a metal's p."}, "notes": ["Our DFT code projects the states on free atoms' orbitals, made orthogonal by Löwdin's method, and our own script averages over energy, so counts and shares are approximate.", "A shell's centre is the mean energy of the middle 80% of its filled states, over all its element's atoms, and its marks are the means around their 10% and 90% points. Its count includes its share of the bonds, so a formally empty shell has one too.", "Energies are from the Fermi level, and states are counted down to −12 eV, or −17 for Sc 3d, Sn 5s, Sn 5p and Si 3p. A shell may have gaps between its marks, so its centre is a mean and needn't be a level. Weight in a distant band can pull a mark far out, and the centre too.", "Densities of states are of both spins, and are converged to about 5%, except beside narrow peaks and in dips. Those at the Fermi level are averaged over about 0.1 eV, so beside a steep edge they take in its tail.", "The rest of the states lies in shells that aren't named, such as most elements' outer s, or in no orbital, as between the atoms. Most metals' empty p shells aren't projected on, so their neighbours' counts and shares take in part of that weight.", "The d shell of Sc is wide enough to take in part of the neighbours' states, so its weight in the filled states and at the Fermi level can be too high.", "These states are calculated without spin–orbit coupling, which would split Sn 5p.", "The remaining notes are on the crystal's structure and ground state.", "r²SCAN puts the magnetic metals Cr, Fe and Co too low in energy beside many of their compounds, so one that has been made can seem unstable, most of all where that element is among its competing phases.", "r²SCAN can give a metal moments that are too large, or that the real one lacks, and can choose the wrong order."], "caution": "The crystal's structure or ground state is in some doubt; see the notes after the results.", "values": {"filled_shells": {"Sc 3d": {"electrons_per_atom": 1.9, "centre_eV": -1.87, "lower_mark_eV": -5.8, "upper_mark_eV": -0.3}, "Fe 3d": {"electrons_per_atom": 6.9, "centre_eV": -2.29, "lower_mark_eV": -3.9, "upper_mark_eV": -0.6}, "Sn 5s": {"electrons_per_atom": 1.4, "centre_eV": -7.92, "lower_mark_eV": -9.4, "upper_mark_eV": -4.7}, "Sn 5p": {"electrons_per_atom": 3.3, "centre_eV": -2.65, "lower_mark_eV": -5.3, "upper_mark_eV": -1.1}, "Si 3p": {"electrons_per_atom": 3.2, "centre_eV": -3.35, "lower_mark_eV": -5.9, "upper_mark_eV": -1.3}}, "states_at_the_fermi_level_per_eV_per_atom": 0.48, "mean_states_per_eV_per_atom_in_ranges_from_the_fermi_level": {"−1.5 to 0 eV": 0.72, "−0.3 to 0 eV": 0.53, "0 to 0.3 eV": 0.55, "0 to 1.5 eV": 0.71}, "shares_at_the_fermi_level_percent": {"Sc 3d": 51, "Fe 3d": 29, "Sn 5p": 7, "Si 3p": 5, "Sn 5s": 1, "the rest": 8}, "states_at_the_fermi_level_per_eV_per_atom_of_its_element": {"Sc 3d": 0.6, "Fe 3d": 0.69, "Sn 5s": 0.012, "Sn 5p": 0.16, "Si 3p": 0.12}}, "structure": {"cell": {"a": 10.297, "b": 4.08, "c": 10.082, "beta": 118.45}, "sites": [["Sc", "4i", 0.0022, 0, 0.3457], ["Sc", "4i", 0.1873, 0, 0.1283], ["Fe", "4i", 0.2667, 0, 0.6187], ["Sn", "4i", 0.473, 0, 0.1274], ["Si", "4i", 0.3564, 0, 0.4369]], "relaxed_in": "r²SCAN", "starting_structure": "a calculated one from the Open Quantum Materials Database"}, "ground_state": {"method": "r²SCAN", "program": "our DFT code", "energy_above_hull_meV_per_atom": 54, "magnetic_order": "antiferromagnetic"}, "notes_on_the_results": {"notes": ["Within 1.5 eV of the Fermi level the density of states, per eV and atom and averaged over about 0.1 eV, is highest (0.95) at −1.40 eV. Within 1.5 eV of the Fermi level it is lowest (0.44) at −0.05 eV.", "The remaining notes are on the crystal's structure and ground state.", "In its magnetic order, a distortion strains the crystal by up to 0.4% and shifts atoms by up to 0.03 Å, which is averaged out in the structure that is given."]}, "run_times": {"this_property": ["Our DFT code, r²SCAN single point with density of states (20 atoms, 140 k-points, 936-point k-mesh for the density of states, spin-polarised): 7.3 min on 16 vCPUs (AMD EPYC)."]}}